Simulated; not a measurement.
{"formula": "FrK5Br6", "space_group": "C2/m", "property": "band gap", "method": {"name": "HSE06, without phonons or spin–orbit coupling, but for the values that name the coupling", "program": "dft"}, "notes": ["The change that spin–orbit coupling makes to the gap is from HSE06 made self-consistent with it.", "The remaining notes are on the crystal's structure and ground state.", "Nearly all the compounds of Fr from which the hull is built are copies of like elements' compounds, so a missing competing phase is likelier than usual."], "values": {"band_gap_eV": 5.43, "gap_type": "direct", "valence_top_at": "Γ", "conduction_bottom_at": "Γ", "least_direct_gap_eV": 5.43, "band_gap_with_spin_orbit_eV": 5.25, "least_direct_gap_with_spin_orbit_eV": 5.25}, "structure": {"cell": {"a": 8.218, "b": 14.209, "c": 8.194, "beta": 109.66}, "sites": [["Fr", "2a", 0, 0, 0], ["K", "2d", 0, 0.5, 0.5], ["K", "4g", 0, 0.3321, 0], ["K", "4h", 0, 0.1615, 0.5], ["Br", "4i", 0.2671, 0, 0.739], ["Br", "8j", 0.2347, 0.3226, 0.7386]], "relaxed_in": "r²SCAN+rVV10", "starting_structure": "a guess, made by putting other elements into another crystal's structure, with its cell estimated from like compounds, by learned potentials and a fit to DFT's volumes"}, "ground_state": {"method": "r²SCAN+rVV10", "program": "dft", "energy_above_hull_meV_per_atom": 27, "band_gap_eV": 4.79, "band_gap_with_spin_orbit_eV": 4.62, "magnetic_order": "none"}, "notes_on_the_results": {"on_the_method": {"known_error": "In our tests on ten ionic halides to which it gave 4 to 6 eV, HSE06 was 1.1 to 2.6 eV narrower than the measured band gap."}}, "run_times": {"this_property": ["HSE06 single point with band energies (12 atoms, 18 k-points, bands at 5 k-points): 25 s on 16 vCPUs (Intel Xeon).", "HSE06 single point (12 atoms, 8 k-points): 20 s on 16 vCPUs (Intel Xeon).", "HSE06+SOC single point (12 atoms, 8 k-points): 2.6 min on 32 vCPUs (Intel Xeon).", "Together these used 94 vCPU-minutes."]}}